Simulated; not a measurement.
{"material": "amorphous La₆₂Hf₃₈ oxynitride with 10% N", "nominal_atomic_percent": {"Hf": 14.56, "La": 23.76, "N": 6.17, "O": 55.51}, "how_its_cells_were_made": "The learned potential PET-MAD-S 1.6 cooled 6 melts of about 101 atoms (starting temperature 4200 to 4500 K) at 93 to 98 K/ps, with its pressure corrected to DFT's, to 45% of their starting temperature, and then to 300 K in a few ps. VASP, in r²SCAN+rVV10 without spin, then relaxed each glass's atoms and volume at 0 K. Springs kept the hot anions from pairing. So fast a quench leaves more disorder than a real glass has, and the composition may really crystallise or unmix.", "cells": 6, "density": {"method": "The volume that VASP's r²SCAN+rVV10 gave after the learned potential's quench.", "known_error": "It was 4% from the measured density (root mean square) in 45 oxide glasses and dense films.", "g_per_cm3": 7.36}, "thermal_conductivity": {"method": "Calculated by the harmonic theory of Allen and Feldman, in r²SCAN+rVV10 without spin, by our plane-wave PAW DFT code. That relaxed each cell's atoms again at its volume, to 0.003 eV/Å, and found its force constants by perturbation theory, at 500 eV and Γ. They were interpolated to 4×4×4 wavevectors, with the long-ranged forces of the Born charges. A mode's diffusivity sums its couplings to the others by the heat flux, and we gave that sum's delta function a Gaussian's standard deviation of 0.84 to 0.9 meV, which is four spacings of the lower half of the modes. The modes have Bose–Einstein statistics, and the structure is frozen at every temperature. Anharmonicity, the long free paths of sound waves, any electrons' heat and a film's interfaces are left out.", "known_error": "It usually reads low, and it failed its check on films. For about 55 bulk oxide glasses at room temperature, it gave a median 0.8 of the measured value, and 0.65 to 1.1 for eight in ten. About a quarter of those were measured as diffusivities, which we multiplied by our own heat capacities. For 19 oxide and nitride films the median was 0.8 too, but that range was 0.5 to 1.6, and it predicted the changes between one laboratory's films no better than assuming none. In–Zn and In–Ga–Zn oxides read 0.45 to 0.75, and no oxide of Hf or Zr could be checked. Other temperatures are nearly unchecked, and the cold values can be much lower still, as Si₃N₄'s was at 100 K.", "numerical_tests": "In tests on three to fourteen oxide cells each, other k-points, a higher cutoff or HSE06 moved the value at 300 K by under 2%. Twice the atoms moved Al₂O₃'s by 2%, and SiO₂'s by −1 ± 8%. VASP's force constants, with our own sum, agreed within 3% in two cells.", "cautions": ["Some of these results are doubtful; see the notes after them."], "at_300_k_w_per_m_k": 0.747, "its_standard_error_over_the_cells": 0.01, "by_cell_at_300_k_w_per_m_k": {"1": 0.703, "2": 0.719, "3": 0.781, "4": 0.764, "5": 0.753, "6": 0.764}, "thermal_diffusivity_at_300_k_mm2_per_s": 0.341, "by_temperature_w_per_m_k": {"100 K": 0.421, "150 K": 0.554, "200 K": 0.645, "250 K": 0.706, "300 K": 0.747, "400 K": 0.796, "500 K": 0.822, "600 K": 0.837}, "notes_on_the_results": {"cautions": ["In cells 1, 4 and 5, some interpolated modes away from Γ are imaginary, and are left out."]}}, "minimum_thermal_conductivity": {"method": "Cahill and Pohl's formula, for comparison, with the speeds of sound from Voigt's averages of VASP's r²SCAN+rVV10 elastic constants. For those a learned potential proposed how the ions follow a strain.", "known_error": "For about 75 oxides and nitrides, the value at 300 K was a median 1.0 times the measured one, and 0.7 to 1.6 for eight in ten. Such cells' Young's moduli average about a fifth under the measured ones, so the speeds are probably a tenth low.", "longitudinal_and_transverse_speeds_km_per_s": [4.27, 2.19], "at_300_k_w_per_m_k": 0.72, "at_high_temperature_w_per_m_k": 0.77}, "thermodynamics": {"method": "Our harmonic sums over the same r²SCAN+rVV10 modes of our DFT code, at constant volume.", "known_error": "They weren't checked against measurements. They leave out anharmonicity, expansion, the glass transition and the configurational entropy.", "heat_capacity_j_per_g_k": {"100 K": 0.147, "150 K": 0.206, "200 K": 0.248, "250 K": 0.277, "300 K": 0.298, "400 K": 0.322, "500 K": 0.335, "600 K": 0.343}, "vibrational_entropy_at_300_k_j_per_k_and_mole_of_atoms": 24.6, "zero_point_energy_mev_per_atom": 55.2}, "vibrations": {"method": "Our sums over the same harmonic r²SCAN+rVV10 modes and Allen–Feldman diffusivities of our DFT code, with the cells pooled. A participation ratio is 1 where all atoms share a mode's energy equally.", "known_error": "They weren't checked against measurements. In four cells of various glasses, VASP's wavenumbers agreed within about 5 cm⁻¹ (root mean square). So small a cell describes the lowest band poorly, and overstates a localised mode's participation ratio.", "columns": ["per cent of the modes", "their mean diffusivity in mm²/s", "per cent of the conductivity at 300 K", "their mean participation ratio at Γ", "per cent of the infrared intensity at Γ, by the Born charges of every cell"], "by_wavenumber_per_cm": {"0 to 50": [3.3, 0.698, 8.1, 0.2, 0.3], "50 to 100": [11.5, 0.471, 19.1, 0.27, 1.7], "100 to 150": [12.8, 0.393, 17.5, 0.3, 3.4], "150 to 200": [10.8, 0.297, 10.9, 0.36, 6.6], "200 to 250": [8.7, 0.224, 6.3, 0.36, 10.8], "250 to 300": [8.6, 0.279, 7.4, 0.33, 20.1], "300 to 350": [8.2, 0.312, 7.5, 0.31, 19.9], "350 to 400": [7.2, 0.316, 6.3, 0.31, 12.0], "400 to 450": [6.5, 0.304, 5.1, 0.29, 7.1], "450 to 500": [5.8, 0.297, 4.0, 0.27, 5.4], "500 to 550": [5.3, 0.312, 3.6, 0.28, 4.4], "550 to 600": [4.2, 0.31, 2.6, 0.25, 3.6], "600 to 650": [2.5, 0.274, 1.2, 0.19, 2.0], "650 to 700": [2.1, 0.106, 0.4, 0.13, 0.9], "700 to 750": [1.4, 0.054, 0.1, 0.07, 0.9], "750 to 800": [0.9, 0.027, 0.0, 0.04, 0.6], "800 to 850": [0.2, 0.019, 0.0, 0.02, 0.2], "850 to 900": [0.1, 0.013, 0.0, 0.02, 0.1]}}, "dielectric_response": {"method": "Perturbation theory in r²SCAN+rVV10 by our DFT code, on a shifted 2×2×2 mesh, with the ions' part from the harmonic modes at Γ. One soft mode can dominate that part in a cell, so these are medians over every cell.", "known_error": "These weren't themselves checked against measurements. In 356 oxide cells both constants were a median 2% above those of a method in VASP, whose static constant erred by about 25% against measured oxides. That one was 1.6 to 1.8 times too high for five of nine films with much La or Zr, and only 0.4 to 0.6 of the four highest measured constants, those of Nb₂O₅, SrTa₂O₆, LaLuO₃ and a bismuth borate.", "electronic_dielectric_constant": 4.57, "static_dielectric_constant": 26.5, "mean_born_charges_e": {"Hf": 4.61, "La": 4.15, "N": -3.1, "O": -2.64}}, "run_times": ["r²SCAN+rVV10 relaxation, perturbation theory with a field and Allen–Feldman sums in our DFT code, 6 runs (99 to 104 atoms): 785 to 1,099 s each on 16 vCPUs (AMD EPYC)."]}